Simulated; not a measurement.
{"formula": "ErAl3(BO3)4", "space_group": "R32", "property": "Bader charges", "method": {"name": "r²SCAN, with Bader's analysis of the density", "program": "our DFT code", "known_error": "In our tests on ten compounds of lanthanides with 4f in the core, our DFT code's charge on the lanthanide was 0.03 to 0.08 e higher than VASP's, and no other element's differed by more."}, "notes": ["Sites are numbered by element in the order of the structure's list, and are given only where an element's atoms differ by 0.05 e or more.", "A Bader charge is not an oxidation state: in a salt it's usually smaller, and in an alloy it also counts how the atoms share the space.", "Our own script averages the atoms' charges, and gives any maximum of the density on a bond between two like atoms of a non-metal or metalloid to those atoms.", "The remaining notes are on the crystal's structure and ground state.", "Er is calculated as trivalent, with its 4f electrons held in the core, so their moment and levels are left out. Its PAW file is pslibrary's, regenerated with an added f projector that was set by agreement with VASP.", "The gap in r²SCAN is usually too narrow, but the 4f levels that are left out, above all Pr's and Tb's, can really lie inside a wide gap, and make the real one narrower still."], "structure": {"cell": {"a": 9.269, "c": 7.2}, "sites": [["Er", "3a", 0, 0, 0], ["Al", "9d", 0.5556, 0, 0], ["B", "3b", 0, 0, 0.5], ["B", "9e", 0.4435, 0, 0.5], ["O", "9e", 0.5918, 0, 0.5], ["O", "9e", 0.8512, 0, 0.5], ["O", "18f", 0.0328, 0.2159, 0.1867]], "relaxed_in": "r²SCAN", "starting_structure": "a measured one from the Crystallography Open Database"}, "values": {"mean_charges_e": {"Er": 2.29, "Al": 2.61, "B": 2.43, "O": -1.65}, "charges_of_unlike_sites_e": {"O1": -1.68, "O2": -1.68, "O3": -1.63}, "mean_basin_volumes_Å3": {"Er": 12.7, "Al": 3.2, "B": 1.4, "O": 12.6}}, "ground_state": {"method": "r²SCAN", "program": "our DFT code", "energy_above_hull_meV_per_atom": 0, "magnetic_order_without_4f_moments": "none"}, "run_times": {"this_property": ["Our DFT code, r²SCAN single point with Bader charges (20 atoms, 208 k-points): 31 s on 4 vCPUs (AMD EPYC)."]}}